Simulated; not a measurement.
{"formula": "Ba2Ge5Si3O18", "space_group": "P-6", "property": "Seebeck coefficient against doping and temperature", "of": {"carriers": "electrons"}, "method": {"name": "Boltzmann equation at a constant relaxation time, on r²SCAN's bands with spin–orbit coupling", "program": "The DFT code and BoltzTraP2 26.3.1", "known_error": "In our only tests with gaps over 1 eV in r²SCAN, on three oxides and TiCoSb, whose gaps reach 2.2 eV, it fell short of all 14 measured coefficients, typically by a third. Our checks add no k-points between the lines that a note describes, so a value can occasionally be off by several times what they show, above all where many bands cross near an edge, as in a supercell."}, "notes": ["Each mass is that of one parabolic band with as many electrons and the same conductivity or Seebeck coefficient.", "The values without an axis are for grains of all orientations side by side.", "While one sign of carrier conducts, the coefficient depends on how the relaxation time changes with energy, and not on its length. The second set of values has scattering in proportion to the density of states, which in doped crystals missed measurements by more, nearly always falling short, and sometimes had the wrong sign.", "The highest power factor is sought among the dopings of 10¹⁷ to 10²¹ per cm³ that give the coefficient the carriers' own sign, and leave the Fermi level within 0.5 eV of the gap.", "Doping only moves the Fermi level in the static crystal's bands, which is crude at 10²¹ per cm³. Phonon drag and polarons are left out, and whether the crystal can be so doped or so heated isn't calculated.", "The remaining notes are on the crystal's structure and ground state.", "The gap in r²SCAN is typically 20 to 30% too narrow, by our tests."], "caution": "Some of these results are doubtful; see the notes after them.", "structure": {"cell": {"a": 6.692, "c": 9.763}, "sites": [["Ba", "2g", 0, 0, 0.2532], ["Ge", "2h", "1/3", "2/3", 0.2579], ["Ge", "3j", 0.4496, 0.0247, 0], ["Si", "3k", 0.457, 0.4153, 0.5], ["O", "3j", 0.3845, 0.2518, 0], ["O", "3k", 0.4105, 0.1481, 0.5], ["O", "6l", 0.0987, 0.6666, 0.3628], ["O", "6l", 0.1152, 0.4237, 0.1487]], "relaxed_in": "r²SCAN", "starting_structure": "a calculated one from the Materials Project"}, "values": {"net_doping_per_cm3": [1e+18, 1e+19, 1e+20, 1e+21], "seebeck_coefficient_microvolt_per_K": {"300 K": [-402, -212, -68, null], "600 K": [-493, -297, -124, null], "900 K": [-546, -349, -165, null]}, "seebeck_coefficient_with_scattering_by_density_of_states_microvolt_per_K": {"300 K": [-356, -169, -41, null], "600 K": [-442, -248, -81, null], "900 K": [-492, -296, -115, null]}, "seebeck_coefficient_by_axis_microvolt_per_K": {"a": {"300 K": [-403, -212, -69, null], "600 K": [-495, -300, -128, null], "900 K": [-552, -355, -173, null]}, "c": {"300 K": [-400, -210, -65, null], "600 K": [-487, -291, -115, null], "900 K": [-533, -336, -147, null]}}, "conductivity_over_relaxation_time_1e18_per_ohm_m_s": {"300 K": [0.056, 0.55, 5.2, null], "600 K": [0.053, 0.53, 5.0, null], "900 K": [0.05, 0.5, 4.7, null]}, "conductivity_over_relaxation_time_by_axis_1e18_per_ohm_m_s": {"a": {"300 K": [0.057, 0.56, 5.3, null], "600 K": [0.054, 0.54, 5.2, null], "900 K": [0.052, 0.52, 5.0, null]}, "c": {"300 K": [0.054, 0.53, 4.8, null], "600 K": [0.05, 0.5, 4.5, null], "900 K": [0.045, 0.45, 4.1, null]}}, "fermi_level_above_the_conduction_band_bottom_eV": {"300 K": [-0.06, 0.01, 0.15, null], "600 K": [-0.17, -0.04, 0.13, null], "900 K": [-0.3, -0.12, 0.1, null]}, "conductivity_mass_in_electron_masses": {"300 K": [0.51, 0.51, 0.55, null], "600 K": [0.53, 0.54, 0.57, null], "900 K": [0.57, 0.57, 0.6, null]}, "seebeck_mass_in_electron_masses": {"300 K": [0.49, 0.49, 0.5, null], "600 K": [0.5, 0.5, 0.5, null], "900 K": [0.5, 0.5, 0.51, null]}, "highest_power_factor_over_relaxation_time_1e10_W_per_m_K2_s": {"300 K": 2.9, "600 K": 7.7, "900 K": 13}, "doping_at_that_power_factor_per_cm3": {"300 K": 3e+19, "600 K": 8e+19, "900 K": 1e+20}, "seebeck_coefficient_at_that_power_factor_microvolt_per_K": {"300 K": -134, "600 K": -138, "900 K": -149}, "gap_of_these_bands_eV": 4.16}, "ground_state": {"method": "r²SCAN", "program": "dft", "energy_above_hull_meV_per_atom": 12, "magnetic_order": "none"}, "notes_on_the_results": {"notes": ["The bands have a gap of 4.16 eV, against a gap of 4.15 eV without spin–orbit coupling.", "Within 0.3 eV of their bottom, the conduction bands have minima at Γ (one valley).", "The sums count the calculated bands' states within 1.2 eV of the band edges, with BoltzTraP2's limit on the Fermi function's argument (fd._FD_XMAX) set to 60. For the second set, our script finds the mean squared velocity at each energy in bins of 0.005 meV, on up to eight randomly shifted k-meshes.", "BoltzTraP2 interpolated the bands from 243 k-points that symmetry leaves distinct, and misses further points near the edges by about 1 meV. The crystal's lattice planes lie up to 9.8 Å apart, so each k-point near a band edge was put on a line of 16 across the zone, at right angles to those planes. As a check, the sums were repeated with lines of half as many, and with a Fourier series that is smoother from one line to the next, each time with other random shifts. That changes the given tables of Seebeck coefficients and conductivities by 1% or less, with a coefficient's size taken as at least 86 μV/K and at most 500.", "A null Seebeck coefficient at one doping is where the Fermi level would lie over 0.5 eV beyond the gap, which wasn't calculated."]}, "run_times": {"this_property": ["r²SCAN+SOC single point with band energies, 3 runs (28 atoms, 48 k-points): from 43 s (bands at 3 k-points) to 2.7 min (bands at 113 k-points) on 16 vCPUs (Intel Xeon), summing to 4.7 min.", "r²SCAN+SOC single point with band energies (28 atoms, 48 k-points, bands at 149 k-points): 4.1 min on 16 vCPUs (Intel Xeon).", "BoltzTraP2, band interpolation and Boltzmann transport, 3 runs (28 atoms, 28 bands): from 51 s (143 irreducible k-points) to 56 s (243 irreducible k-points) on 4 vCPUs (AMD EPYC), summing to 2.7 min.", "BoltzTraP2, band interpolation and search for valleys (28 atoms, 28 bands, 100 irreducible k-points): 2 s on 4 vCPUs (Intel Xeon).", "Together these used 2.5 vCPU-hours."]}}